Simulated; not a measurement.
{"series": "recombinative desorption, as the crystal changes (reaction: CH₃* + H* → CH₄(g); face: (000-1); cover of the other sites: H; site: two neighbouring top atoms)", "what_changes": "the crystal", "about": "These values are gathered from the members' own records, and the series may have further members that aren't given here. A pair of members is compared in the methods that have both. The methods disagree on it if two put it in opposite orders, each by more than any stated margin, and it's otherwise too close to tell if one is within that margin. Signs are counted likewise. A percentage is null where the mean size is within the margin. Agreement between methods doesn't show that they're right.", "quantities": [{"quantity": "the largest rise on the whole way from the reactants to the products, any desorption included, in eV", "methods_and_checks": ["Plane-wave PAW DFT on slabs in the DFT code, with no zero-point terms. A learned potential proposed the structures, r²SCAN+rVV10 converged them, and any other method is a single point on those. This sort of step missed our check against measurements. Against 6 measured barriers to the desorption of H₂ from Si, Ge and diamond, and of HCl and HBr from Ge, with zero-point terms added and the lowest of our mechanisms for each, r²SCAN+rVV10 was off by 0.33 eV on average (15% of their mean size), and too high in 4. On the same structures the error was 0.34 eV (15%) in HSE06-D3(BJ), 0.43 eV (19%) in rev-vdW-DF2, 0.49 eV (21%) in RPBE. Of 8 differences over 0.3 eV between those cases, r²SCAN+rVV10 had the right sign in 8, and was off by 0.63 eV (39%) on average. Most of the references rest on desorption peaks with an assumed prefactor, and are uncertain by about 15%. The largest misses, on diamond, are each for one mechanism. RPBE has no dispersion term, so can put a state that dispersion binds, as it does a large adsorbed molecule, far too high. The methods' agreement is therefore also counted without it."], "members": [{"member": "GaN, at two neighbouring top atoms (N–CH₃ and N–H), with one top atom in four uncovered", "note": "Its own record lists a doubt. One of its bonds parts where no saddle was located, so its value may be too low.", "r²SCAN+rVV10": 3.91, "HSE06-D3(BJ)": 4.25, "rev-vdW-DF2": 3.99, "RPBE": 3.71}, {"member": "InN, at two neighbouring top atoms (N–CH₃ and N–H), with one top atom in four uncovered", "note": "Its own record lists a doubt. One of its bonds parts where no saddle was located, so its value may be too low.", "r²SCAN+rVV10": 3.76, "HSE06-D3(BJ)": 4.05, "rev-vdW-DF2": 3.84, "RPBE": 3.61}], "agreement": {"margin": 0.03, "all methods but RPBE": {"on_each_member's_sign": {"agree": 2, "disagree": 0}, "on_each_pair's_order": {"agree": 1, "disagree": 0}}, "all methods": {"on_each_member's_sign": {"agree": 2, "disagree": 0}, "on_each_pair's_order": {"agree": 1, "disagree": 0}}, "HSE06-D3(BJ) against r²SCAN+rVV10": {"on_each_member's_sign": {"agree": 2, "disagree": 0}, "on_each_pair's_order": {"agree": 1, "disagree": 0}, "mean_difference": 0.315, "mean_absolute_difference_as_percent_of_the_mean_size": 8.2, "mean_absolute_difference_in_changes_between_members_as_percent_of_their_mean_size": 33.3}, "rev-vdW-DF2 against r²SCAN+rVV10": {"on_each_member's_sign": {"agree": 2, "disagree": 0}, "on_each_pair's_order": {"agree": 1, "disagree": 0}, "mean_difference": 0.08, "mean_absolute_difference_as_percent_of_the_mean_size": 2.1, "mean_absolute_difference_in_changes_between_members_as_percent_of_their_mean_size": 0.0}, "RPBE against r²SCAN+rVV10": {"on_each_member's_sign": {"agree": 2, "disagree": 0}, "on_each_pair's_order": {"agree": 1, "disagree": 0}, "mean_difference": -0.175, "mean_absolute_difference_as_percent_of_the_mean_size": 4.6, "mean_absolute_difference_in_changes_between_members_as_percent_of_their_mean_size": 33.3}}}, {"quantity": "the reaction energy, in eV", "methods_and_checks": ["Plane-wave PAW DFT on slabs in the DFT code, with no zero-point terms. A learned potential proposed the structures, r²SCAN+rVV10 converged them, and any other method is a single point on those. This sort of step missed our check against measurements. Against 6 measured barriers to the desorption of H₂ from Si, Ge and diamond, and of HCl and HBr from Ge, with zero-point terms added and the lowest of our mechanisms for each, r²SCAN+rVV10 was off by 0.33 eV on average (15% of their mean size), and too high in 4. On the same structures the error was 0.34 eV (15%) in HSE06-D3(BJ), 0.43 eV (19%) in rev-vdW-DF2, 0.49 eV (21%) in RPBE. Of 8 differences over 0.3 eV between those cases, r²SCAN+rVV10 had the right sign in 8, and was off by 0.63 eV (39%) on average. Most of the references rest on desorption peaks with an assumed prefactor, and are uncertain by about 15%. The largest misses, on diamond, are each for one mechanism. RPBE has no dispersion term, so can put a state that dispersion binds, as it does a large adsorbed molecule, far too high. The methods' agreement is therefore also counted without it."], "members": [{"member": "GaN, at two neighbouring top atoms (N–CH₃ and N–H), with one top atom in four uncovered", "note": "Its own record lists a doubt.", "r²SCAN+rVV10": 3.69, "HSE06-D3(BJ)": 4.06, "rev-vdW-DF2": 3.81, "RPBE": 3.16}, {"member": "InN, at two neighbouring top atoms (N–CH₃ and N–H), with one top atom in four uncovered", "note": "Its own record lists a doubt.", "r²SCAN+rVV10": 3.54, "HSE06-D3(BJ)": 3.85, "rev-vdW-DF2": 3.65, "RPBE": 3.09}], "agreement": {"margin": 0.03, "all methods but RPBE": {"on_each_member's_sign": {"agree": 2, "disagree": 0}, "on_each_pair's_order": {"agree": 1, "disagree": 0}}, "all methods": {"on_each_member's_sign": {"agree": 2, "disagree": 0}, "on_each_pair's_order": {"agree": 1, "disagree": 0}}, "HSE06-D3(BJ) against r²SCAN+rVV10": {"on_each_member's_sign": {"agree": 2, "disagree": 0}, "on_each_pair's_order": {"agree": 1, "disagree": 0}, "mean_difference": 0.34, "mean_absolute_difference_as_percent_of_the_mean_size": 9.4, "mean_absolute_difference_in_changes_between_members_as_percent_of_their_mean_size": 40.0}, "rev-vdW-DF2 against r²SCAN+rVV10": {"on_each_member's_sign": {"agree": 2, "disagree": 0}, "on_each_pair's_order": {"agree": 1, "disagree": 0}, "mean_difference": 0.115, "mean_absolute_difference_as_percent_of_the_mean_size": 3.2, "mean_absolute_difference_in_changes_between_members_as_percent_of_their_mean_size": 6.7}, "RPBE against r²SCAN+rVV10": {"on_each_member's_sign": {"agree": 2, "disagree": 0}, "on_each_pair's_order": {"agree": 1, "disagree": 0}, "mean_difference": -0.49, "mean_absolute_difference_as_percent_of_the_mean_size": 13.6, "mean_absolute_difference_in_changes_between_members_as_percent_of_their_mean_size": 53.3}}}]}